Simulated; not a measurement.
{"formula": "Zr3AlB4", "space_group": "Pmmm", "property": "electric field gradients and quadrupole couplings", "method": {"name": "r²SCAN", "program": "dft", "known_error": "In our tests on 74 crystals, 83 quadrupole couplings of various elements lay typically 10% from the measured ones, and within 25% four times in five, though small ones can be far off."}, "notes": ["The gradients are for atoms at rest. Vzz is the tensor's principal value of largest size. A coupling is the size of eQVzz/h, for the isotope's tabulated quadrupole moment Q (Stone, IAEA, INDC(NDS)-0833, 2021). A site's number counts its element's sites in the structure's order."], "structure": {"cell": {"a": 3.18, "b": 3.585, "c": 8.684}, "sites": [["Zr", "1a", 0, 0, 0], ["Zr", "2s", 0.5, 0, 0.3096], ["Al", "1g", 0, 0.5, 0.5], ["B", "2r", 0, 0.5, 0.2112], ["B", "2t", 0.5, 0.5, 0.1087]], "relaxed_in": "r²SCAN", "starting_structure": "a calculated one from the Open Quantum Materials Database"}, "values": {"sites": {"Zr1": {"Vzz_1e21_V_per_m2": 3.18, "asymmetry": 0.23, "isotope": "91Zr", "quadrupole_coupling_size_MHz": 13.5, "highest_NQR_line_MHz": 4.02}, "Zr2": {"Vzz_1e21_V_per_m2": -3.48, "asymmetry": 0.09, "isotope": "91Zr", "quadrupole_coupling_size_MHz": 14.8, "highest_NQR_line_MHz": 4.43}, "Al": {"Vzz_1e21_V_per_m2": -0.64, "asymmetry": 0.35, "Vzz_axis": "along b", "isotope": "27Al", "quadrupole_coupling_size_MHz": 2.26, "highest_NQR_line_MHz": 0.663}, "B1": {"Vzz_1e21_V_per_m2": 0.47, "asymmetry": 0.05, "isotope": "11B", "quadrupole_coupling_size_MHz": 0.466, "highest_NQR_line_MHz": 0.233}, "B2": {"Vzz_1e21_V_per_m2": 0.14, "asymmetry": 0.06, "isotope": "11B", "quadrupole_coupling_size_MHz": 0.137, "highest_NQR_line_MHz": 0.069}}}, "ground_state": {"method": "r²SCAN", "program": "dft", "energy_above_hull_meV_per_atom": 73, "magnetic_order": "none"}, "notes_on_the_results": {"notes": ["By Löwdin's projections, Al's p orbital along the axis of Vzz holds 0.83 electrons, and the two across it 0.73 each on average. These counts move charge from anions to cations, so they compare only between sites with like neighbours, and to about 0.03 electron. In our tests an imbalance of under 0.2 electron followed the gradient poorly.", "At Zr1, Zr2, B1 and B2, a coarser mesh of k-points may change the gradient by up to a quarter, or by 0.04 × 10²¹ V/m² where it is small."]}, "run_times": {"this_property": ["r²SCAN single point with electric field gradients, 2 runs (8 atoms): 6 s (1,820 k-points) and 10 s (3,990 k-points) on 16 vCPUs (AMD EPYC).", "r²SCAN single point (8 atoms, 880 k-points): 15 s on 4 vCPUs (AMD EPYC).", "Together these used 5.3 vCPU-minutes."]}}